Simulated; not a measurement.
{"formula": "AgS2", "space_group": "P2/c", "property": "electric field gradients and quadrupole couplings", "method": {"name": "r²SCAN", "program": "dft", "known_error": "In our tests on 74 crystals, 83 quadrupole couplings of various elements lay typically 10% from the measured ones, and within 25% four times in five, though small ones can be far off."}, "notes": ["The gradients are for atoms at rest. Vzz is the tensor's principal value of largest size. A coupling is the size of eQVzz/h, for the isotope's tabulated quadrupole moment Q (Stone, IAEA, INDC(NDS)-0833, 2021). A site's number counts its element's sites in the structure's order.", "The remaining notes are on the crystal's structure and ground state.", "r²SCAN puts Cu's and Ag's filled d levels too high, so such a compound's gap is typically 0.6 to 1.1 eV too narrow, and can close."], "caution": "Some of these results are doubtful; see the notes after them.", "structure": {"cell": {"a": 8.118, "b": 4.154, "c": 8.753, "beta": 121.64}, "sites": [["Ag", "2a", 0, 0, 0], ["Ag", "2f", 0.5, 0.4947, 0.25], ["S", "4g", 0.2095, 0.3507, 0.4524], ["S", "4g", 0.284, 0.0882, 0.3006]], "relaxed_in": "r²SCAN", "starting_structure": "a calculated one from the Alexandria database"}, "values": {"sites": {"Ag1": {"Vzz_1e21_V_per_m2": 8.74, "asymmetry": 0.31}, "Ag2": {"Vzz_1e21_V_per_m2": -5.38, "asymmetry": 0.16}, "S1": {"Vzz_1e21_V_per_m2": 17.7, "asymmetry": 0.86, "Vzz_axis": "towards a neighbouring S", "isotope": "33S", "quadrupole_coupling_size_MHz": 29.7, "highest_NQR_line_MHz": 16.6}, "S2": {"Vzz_1e21_V_per_m2": 19.5, "asymmetry": 0.57, "Vzz_axis": "towards a neighbouring S", "isotope": "33S", "quadrupole_coupling_size_MHz": 32.7, "highest_NQR_line_MHz": 17.2}}}, "ground_state": {"method": "r²SCAN", "program": "dft", "energy_above_hull_meV_per_atom": 72, "magnetic_order": "none"}, "notes_on_the_results": {"notes": ["By Löwdin's projections, S1's p orbital along the axis of Vzz holds 1.11 electrons, and the two across it 1.65 each on average; S2's p orbital along the axis of Vzz holds 1.08 electrons, and the two across it 1.66 each on average. These counts move charge from anions to cations, so they compare only between sites with like neighbours, and to about 0.03 electron. In our tests such counts followed large changes of a gradient, but not always those of about 10%.", "At Ag1 and Ag2, a coarser mesh of k-points may change the gradient by up to a quarter, or by 0.04 × 10²¹ V/m² where it is small.", "Where the asymmetry is near 1, Vzz's sign and axis say little.", "The remaining notes are on the crystal's structure and ground state.", "The crystal lies 72 meV per atom above another structure of this formula, one built by analogy in space group Pa-3."]}, "run_times": {"this_property": ["r²SCAN single point with electric field gradients, 2 runs (12 atoms): 7 s (360 k-points) and 34 s (768 k-points) on 16 vCPUs (Intel Xeon).", "r²SCAN single point (12 atoms, 360 k-points): 26 s on 16 vCPUs (Intel Xeon).", "Together these used 18 vCPU-minutes."]}}